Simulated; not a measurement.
{"step": "Rh(acac)(cod)* → Rh(acac)* + cod*", "covered_by": "acac*, 2 in the cell, or 1.3 a nm²", "abbreviations": {"acac": "acetylacetonate, C5H7O2", "cod": "1,5-cyclooctadiene, C8H12"}, "face": "Rh(111)", "about": "Part of a network of reactions for the thermal atomic layer deposition of Rh on itself. The slab was cut from the crystal at rev-vdW-DF2's lattice (a = 3.811 Å), and is 6.6 Å thick, with its lowest 50% of atoms held. In rev-vdW-DF2's tests of this slab with Cl, CO and an adatom, a finer k-mesh than the energies' moved an energy of adsorption by up to 0.01 eV (0.6%), a wider cell (where the site was the same) by 0.04 eV (2.1%), and more held layers by 0.06 eV (3.0%), where the percentages are of those energies' mean size. The clean slab has no moment in rev-vdW-DF2, but r²SCAN+rVV10 has a magnetic state that is 3 meV an atom lower, which isn't used.", "method": "Plane-wave PAW DFT in our DFT code. rev-vdW-DF2 made the structures and vibrations, from starts that learned potentials proposed, and r²SCAN+rVV10, optB88-vdW and RPBE are single points on those structures. optB88-vdW is close kin to rev-vdW-DF2, so their agreement shows little. RPBE has no dispersion, so it binds large fragments too weakly, to the slab and to each other. A star marks what is adsorbed. Energies are electronic, with no zero-point energy unless they say so. PET-MAD ran with D3 dispersion. The slab is Rh100, with its lowest 50 atoms held, in a cell of 1.57 nm² by 25 Å, with a dipole correction. Its k-mesh is 2×2 shifted for structures and 3×3 for energies, which are extrapolated from a Gaussian smearing of 0.2 eV. Each energy had a search for lower electronic states. rev-vdW-DF2's also tested for a magnet, and the other methods have spin only where it found one. In a bond or a structure the slab's atoms are marked (s) and the layer's (l), and z is from the slab's highest atom under the layer alone. Atoms count as bonded within 1.22 times the sum of their covalent radii plus 0.1 Å, and hollows of different stacking aren't told apart. Wavenumbers are with the slab held still, so by the reduced mass the stretch of a bond to one of its atoms is too low, by up to about half where that atom is much the lighter. The layer is held still too, so the stretch of a heavy atom's bond to one of its light atoms can be several times too low. The layer's copies are spectators, and whatever the equation names is added to them. Every structure has that same count, which stay whole on the slab but are arranged anew, and its energy is taken against the layer alone, as its own search arranged it, which needn't be the lowest way. What is added can squeeze the spectators into the rest of a small cell, which can cost more than on a wide face at this coverage. Only a metal atom that is added, bare or in a complex, may bond to spectators, and not if one of its ligands is their like. Any other bond to one counts as another species, and so as another step. Whether such a layer would form, or last at a process's temperature, isn't tested here. Each reactant and product is at its lowest found, in a cell of its own with the whole layer. But Rh(acac)(cod)* was sought by landing the free molecule, so a lower form may lie behind a barrier. A path may pass through such a form, and the values still count from the given one.", "the_layer_alone_in_rev-vdW-DF2": {"copies_by_their_bonds": {"C to 1 Rh (×3); O to 1 Rh; O to 2 Rh": 2}}, "search": "The learned potential PET-MAD began 32 scans, tried tops in 48 further arrangements of the spectators, and refined the lowest. DFT tried 1 of its lowest paths, and a lower one may exist. Moves between sites, of the spectators too, are taken to be faster than the step.", "known_errors": ["Against 15 barriers of small molecules on Ru, Rh, Ir and NiAl, derived from measurements (three are those of functionals that match molecular beams, one of them RPBE), the mean absolute error was 0.41 eV (46% of the mean size) in rev-vdW-DF2, 0.50 (55%) in r²SCAN+rVV10, 0.35 (39%) in optB88-vdW and 0.16 (18%) in RPBE. On average rev-vdW-DF2 put the 7 from the gas 0.56 eV (77%) too low, the 5 splittings on the surface 0.29 eV (31%) too low and the 3 recombinations 0.28 eV (22%) too high. In rev-vdW-DF2, 29 differences between them of over 0.2 eV (0.87 on average) were 58% off, and 86% had the right sign. So rev-vdW-DF2 missed our pass mark (0.2 eV and 25%, with differences under 50% off and 85% right in sign). RPBE met it. Trends between faces are barely tested. No measured case had a halogen, a precursor or a large ligand, or was on Mo or a silicide.", "In all 26 whole reactions that were checked against tabulated enthalpies (of metal halides, carbonyls and RuO₄), all four methods put the way from the gaseous precursor to the film too far uphill, by a mean 1.6 to 1.9 eV a molecule (47% to 57% of the mean size). Their spread doesn't show this error, and how it's shared among the steps is unknown.", "That check is of clean faces. Among spectators only two values were checked, water's binding among O on Ru and CO's barrier to burning among O on Rh (with 0.44 of a layer, against the measured 0.5), and the mean absolute error was 0.18 eV (20% of the mean size) in rev-vdW-DF2, 0.33 (37%) in r²SCAN+rVV10, 0.18 (21%) in optB88-vdW and 0.27 (30%) in RPBE. These are too few for a pass.", "A lower arrangement may exist. A fragment that is no step's reactant has seldom had such a start.", "Of 161 random states and tops on covered faces, a search twice as long from another seed found one lower by over 0.1 eV for 29 (18%), by 1.12 eV at most, and only a higher one for 25. It found one for 1 of the 2 that had none.", "In 14 random cases with no spin in the narrower cells, VASP's r²SCAN+rVV10 gave the saddles' heights over their two ends within 0.008 eV of this program's on average (1.0% of their mean size), and 0.04 eV at worst."], "outcome": "The top is a saddle that was converged on DFT's forces, with a negative curvature along its mode. DFT relaxations from its two sides gave the structures before and after it. Those could stop at 0.05 eV/Å, so either may be a shelf and no true minimum.", "top_above_the_reactants_eV": {"covered": {"rev-vdW-DF2": 2.28, "r²SCAN+rVV10": 2.47, "optB88-vdW": 2.17, "RPBE": 2.24, "range": "0.30 eV, 13% of their mean size (0.30 eV without RPBE)"}}, "top_above_the_free_molecule_eV": {"covered": {"rev-vdW-DF2": -0.08, "r²SCAN+rVV10": -0.58, "optB88-vdW": -0.37, "RPBE": 3.62, "range": "4.20 eV, 361% of their mean size (0.50 eV without RPBE)", "signs": "differ, but only by RPBE's"}}, "entrance": "PET-MAD pressed the molecule through the layer onto the slab and lifted it off in several ways, and DFT relaxed only the highest point of the lowest one or two, with the height of its centre held and springs that keep its bonds from stretching far, which can raise it. A point whose layer then moved by over 0.8 Å is passed over, so the easiest way in may be lower. It lay 5.7 Å from the slab, and at -0.20 eV against the free molecule in rev-vdW-DF2. So no clear barrier over the gas was seen, but the potential may hide one further in.", "rates": {"about": "By transition-state theory, at kT/h over the highest in free energy of the top and the two sides, with no tunnelling, diffusion or count of equivalent paths. Where two fragments meet, a constant is per site, and is to be multiplied by both coverages. The adsorbate's atoms vibrate harmonically on a rigid slab, with imaginary modes and those under 50 cm⁻¹ raised to that, which understates the entropy of what is loosely bound. They leave out the layer's own vibrations and the entropy of its arrangements. The products apart have no energy here, so no rise to them is counted.", "°C": [200, 300, 400], "forward": {"rev-vdW-DF2_zero_point_change_to_the_top_eV": -0.06, "rev-vdW-DF2_prefactor_over_the_top_at_300_°C_per_s": "1.4e+14", "log10_rate_constant_per_s": {"rev-vdW-DF2": [-9.7, -5.4, -2.4], "r²SCAN+rVV10": [-11.7, -7.0, -3.8], "optB88-vdW": [-8.5, -4.4, -1.6], "RPBE": [-9.3, -5.1, -2.1], "range": [3.2, 2.6, 2.2], "range_without_RPBE": [3.2, 2.6, 2.2]}}, "from_the_gas": {"about": "Of an ideal gas that is trapped at every collision, and then either leaves or takes this step, on 15 sites a nm². It assumes a free way to where the path begins, which may be a ready hole in the layer, so the real chance may be orders of magnitude lower.", "collisions_per_site_and_s_at_10_Pa": [4600.0, 4200.0, 3800.0], "log10_chance_per_collision_if_the_way_in_is_free": {"rev-vdW-DF2": [-4.9, -5.1, -5.1], "r²SCAN+rVV10": [-0.2, -0.8, -1.4], "optB88-vdW": [-1.9, -2.6, -3.0], "RPBE": [-44.4, -37.6, -32.8], "range": [44.2, 36.8, 31.4], "range_without_RPBE": [4.7, 4.3, 3.7]}}}, "in_rev-vdW-DF2": {"apart": {"Rh(acac)(cod)*": "Rh to 2 Rh; C to 1 Rh (×3); O to 1 Rh (×2)"}, "along_the_path": {"before": {"eV_against_the_top_on_the_structures_mesh": -0.45, "parting_Rh1–C18_Å": 2.21, "bonded": "Rh to 4 Rh; C to 1 Rh (×4); O to 2 Rh"}, "top": {"eV_against_the_top_on_the_structures_mesh": 0.0, "parting_Rh1–C18_Å": 3.07, "bonded": "Rh to 3 Rh; C to 1 Rh (×4); O to 2 Rh"}, "after": {"eV_against_the_top_on_the_structures_mesh": -0.16, "parting_Rh1–C18_Å": 4.1, "bonded": "Rh to 3 Rh; C to 1 Rh (×4); O to 2 Rh"}}, "at_the_top": {"bonds_to_the_slab_Å": {"Rh1–Rh(s)": [2.43, 2.49, 2.69], "C8–Rh(s)": [2.16], "C10–Rh(s)": [2.22], "O15–Rh(s)": [2.17, 2.17], "C26–Rh(s)": [2.23], "C28–Rh(s)": [2.25]}, "own_bonds_Å": {"C2–C6": 1.51, "Rh1–O7": 2.07, "C6–O7": 1.27, "C6–C8": 1.45, "C8–C10": 1.48, "C10–C11": 1.5, "C10–O15": 1.33, "C16–C18": 1.34, "C18–C20": 1.5, "C20–C23": 1.53, "C23–C26": 1.52, "C26–C28": 1.41, "C28–C30": 1.5, "C16–C33": 1.5, "C30–C33": 1.56}, "bader_charge_e": -0.31, "bader_charges_e": {"Rh1": 0.27, "C2": -0.01, "C6": 0.79, "O7": -1.12, "C8": -0.11, "C10": 0.57, "C11": -0.0, "O15": -1.0, "C16": -0.03, "C18": -0.07, "C20": 0.01, "C23": 0.03, "C26": -0.1, "C28": -0.08, "C30": 0.05, "C33": 0.04}, "work_function_eV": {"the_layer_alone": 4.63, "with_it": 4.1}, "wavenumbers_cm-1": "87i 62 65 78 89 103 108 117 125 132 136 145 156 179 179 188 194 206 213 258 262 281 293 301 319 350 380 436 442 446 509 528 578 594 621 654 687 712 779 800 815 838 860 870 908 911 944 955 958 975 980 994 994 1002 1003 1027 1119 1141 1143 1168 1175 1195 1231 1242 1252 1260 1283 1304 1317 1326 1335 1335 1346 1354 1360 1381 1394 1395 1411 1420 1425 1434 1436 1443 1462 1650 2695 2838 2869 2885 2896 2912 2938 2942 2974 2975 2992 3013 3014 3019 3022 3032 3048 3065 3073", "to_the_nearest_spectators_Å": ["H29–O(l) 2.09", "H13–O(l) 2.13"]}}, "notes": ["The clean face's top is no saddle.", "The two faces' tops are bound in unlike ways, so their difference includes a change of path.", "In RPBE the reactant lies above the free molecule at this structure, so barriers and rates from that state mean little there."], "run_times": ["a search for a fragment's layers with the learned potential PET-MAD (226 atoms): 5,466 s on 16 vCPUs (AMD EPYC).", "anneals by molecular dynamics, and relaxations with a learned potential, and not DFT (128 atoms): 128 s on one shared H100.", "relaxations with a learned potential, and not DFT (128 atoms): 2 s on one shared H100.", "rev-vdW-DF2 relaxation of a slab in our DFT code, 4 runs (128 atoms): 183 to 239 s each on 16 vCPUs (AMD EPYC).", "rev-vdW-DF2 single point on a slab in our DFT code, with a search for lower electronic states, 4 runs (128 to 163 atoms): 55 to 1,365 s each on 16 vCPUs (AMD EPYC).", "a search for a fragment's poses with the learned potential PET-MAD (135 atoms): 2,110 s on 16 vCPUs (AMD EPYC).", "a search for a step's saddles with the learned potential PET-MAD, 2 runs (135 to 163 atoms): 7,563 to 7,950 s each on 16 vCPUs (AMD EPYC, Intel Xeon).", "a search for a fragment's poses among spectators with the learned potential PET-MAD (163 atoms): 1,955 s on 16 vCPUs (AMD EPYC).", "rev-vdW-DF2 search for a saddle and its ends in our DFT code, with the learned potential PET-MAD choosing the steps, 2 runs (163 atoms): 1,876 to 27,156 s each on 16 vCPUs (AMD EPYC, Intel Xeon).", "r²SCAN+rVV10 single point on a slab in our DFT code, with a search for lower electronic states, 2 runs (128 to 163 atoms): 434 to 1,074 s each on 16 vCPUs (AMD EPYC, Intel Xeon).", "optB88-vdW single point on a slab in our DFT code, with a search for lower electronic states, 2 runs (128 to 163 atoms): 114 to 446 s each on 16 vCPUs (AMD EPYC, Intel Xeon).", "RPBE single point on a slab in our DFT code, with a search for lower electronic states, 2 runs (128 to 163 atoms): 96 to 103 s each on 16 vCPUs (AMD EPYC).", "rev-vdW-DF2 relaxation of a held top in our DFT code, with the learned potential PET-MAD choosing the steps (163 atoms): 256 s on 16 vCPUs (AMD EPYC).", "rev-vdW-DF2 force constants of an adsorbate by finite differences in our DFT code, 6 runs (163 atoms): 1,249 to 4,221 s each on 16 vCPUs (AMD EPYC, Intel Xeon)."]}